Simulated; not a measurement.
{"formula": "BiInWO6", "space_group": "P-31c", "property": "relaxed structure and formation energy", "method": {"name": "r²SCAN", "program": "dft", "known_error": "On oxides and halides in our tests, it missed measured formation enthalpies by 0.07 eV per atom and volumes by 1% on average. Its competing phases and elements may have used any of our builds. Put on one zero, their energies agreed within 0.13 meV per atom in nine of ten, but about one magnetic run in fifty ended in another state."}, "notes": ["A learned potential took the relaxation's first steps, and DFT finished it. No distortion of lower symmetry was looked for, except any that an order of spins or orbitals brings, so the crystal may be unstable against one.", "The values with spin–orbit coupling rest on a further run, with no atom moved. All the others leave it out. In our tests on four compounds of Pb, formation energies lay 0.12 eV per atom below measured enthalpies on average without the coupling, and 0.03 below with it.", "The hull is built from a list of measured and predicted phases of these elements, in the same method. Most of those were relaxed by a learned potential and then loosely by DFT, which in a few left the potential's cell as it was.", "In our tests the cohesive energies of 22 transition metals missed by 0.4 eV per atom on average, and a compound carries its elements' errors in proportion.", "Without spin–orbit coupling, which lowers free atoms of Tl, Pb, Bi and Po, the cohesive energy is too high.", "Our list of phases has no other structure of this formula, so none was compared.", "The gap in r²SCAN is typically 20 to 30% too narrow, by our tests.", "With spin–orbit coupling a gap in r²SCAN is usually too narrow, so it needn't be nearer the real one than the gap without."], "structure": {"cell": {"a": 5.405, "c": 9.709}, "sites": [["Bi", "2b", 0, 0, 0], ["In", "2c", "1/3", "2/3", 0.25], ["W", "2d", "2/3", "1/3", 0.25], ["O", "12i", 0.0318, 0.3796, 0.6382]], "relaxed_in": "r²SCAN", "before_relaxation": {"source": "a calculated one from the Alexandria database", "space_group": "P-31c", "cell": {"a": 5.48, "c": 9.839}, "sites": [["Bi", "2b", 0, 0, 0], ["In", "2c", "1/3", "2/3", 0.25], ["W", "2d", "2/3", "1/3", 0.25], ["O", "12i", 0.0309, 0.3771, 0.6379]]}}, "values": {"formation_energy_eV_per_atom": -1.867, "energy_above_hull_meV_per_atom": 86, "cohesive_energy_eV_per_atom": 5.17, "band_gap_eV": 1.77, "gap_is_direct": false, "least_direct_gap_eV": 1.93, "density_g_per_cm3": 8.16, "volume_Å3_per_atom": 13.65, "magnetic_order": "none", "formation_energy_with_spin_orbit_eV_per_atom": -1.8, "band_gap_with_spin_orbit_eV": 1.59, "least_direct_gap_with_spin_orbit_eV": 1.83, "dimensions_of_bonding": 3, "is_polar": false, "nearest_neighbours_Å": {"W–O": 1.93, "In–O": 2.15, "Bi–O": 2.38}, "neighbours": {"Bi": "6 O at 2.38 Å [BiO₆ octahedron]", "In": "6 O at 2.15 Å [InO₆ octahedron, angles 75 to 97°]", "W": "6 O at 1.93 Å [WO₆ octahedron]", "O": "1 W at 1.93 Å, 1 In at 2.15 Å and 1 Bi at 2.38 Å"}, "shortest_distances_of_other_pairs_Å": {"In–W": 3.12, "Bi–In": 3.95, "Bi–W": 3.95}, "lowest_mixture_of_other_formulas": [{"formula": "Bi2W2O9", "space_group": "Pbcn", "share_of_atoms": 0.722, "formation_energy_eV_per_atom": -1.993, "structure_is_from": "the Materials Project"}, {"formula": "In2O3", "space_group": "Ia-3", "share_of_atoms": 0.278, "formation_energy_eV_per_atom": -1.851, "structure_is_from": "the Materials Project"}], "energy_above_that_mixture_meV_per_atom": 86}, "notes_on_the_results": {"notes": ["Through its 6 O, Bi shares corners with 6 In and 6 W. Through its 6 O, In shares edges with 3 W, and corners with 6 Bi. Through its 6 O, W shares edges with 3 In, and corners with 6 Bi.", "The formation energy is relative to rhombohedral Bi, tetragonal In, bcc W and O₂ molecules.", "No moments survive from a start with parallel spins.", "The band gap is indirect, from Γ to M. The least direct gap lies at Γ."]}, "run_times": {"relaxation_and_ground_state": ["The learned potential PET-MAD, first guess at the structure, which DFT may not use (18 atoms): 15 s on 4 vCPUs (AMD EPYC).", "r²SCAN single point, 3 runs (18 atoms): from 6 s (32 k-points) to 12 s (48 k-points, spin-polarised) on 4 vCPUs (AMD EPYC), summing to 29 s.", "r²SCAN relaxation (18 atoms, 48 k-points, 5 steps): 11 s on 4 vCPUs (AMD EPYC).", "r²SCAN single point with band energies (18 atoms, 48 k-points, bands at 52 k-points): 9 s on 16 vCPUs (AMD EPYC).", "r²SCAN single point with band energies (18 atoms, 48 k-points, bands at 9 k-points): 8 s on 4 vCPUs (AMD EPYC).", "r²SCAN+SOC single point with band energies, 2 runs (18 atoms, 32 k-points): 12 s (bands at 9 k-points) and 14 s (with a search for the band edges over many further k-points) on 16 vCPUs (AMD EPYC).", "Together these used 14 vCPU-minutes."]}}